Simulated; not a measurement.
{"series": "Decomposition of M(N(CH3)2)3Cp in the gas", "what_changes": "the metal M", "about": "These values are gathered from the members' own records, and the series may have further members that aren't given here. A pair of members is compared in the methods that have both. The methods disagree on it if two put it in opposite orders, each by more than any stated margin, and it's otherwise too close to tell if one is within that margin. Signs are counted likewise. A percentage is null where the mean size is within the margin. Agreement between methods doesn't show that they're right.", "quantities": [{"quantity": "log10 of the forward rate per second of the first step of decomposition, or of a ceiling on it, at 300 °C", "methods_and_checks": ["Single points in Gaussian bases in the DFT code, on PBE0-D3(BJ) structures, for the single steps that a search with the learned potential OrbMol-v2 found likeliest. Saddles have transition-state theory's rates, and bonds that break without one a ceiling, from rejoining at every collision. The rates are for 10 Pa of the vapour in 100 Pa of N2, and are forward ones alone, so less is lost where the products rejoin. Surfaces, chains and routes of several steps aren't counted, and can be far faster. Against 5 measured rates of silanes' and aluminium alkyls' eliminations at high pressure, the rates were off by a mean factor of 18.1 in ωB97M-V, 19.8 in PBE0-D3(BJ) and 86.0 in r²SCAN-D4. As free-energy barriers, in ωB97M-V, 8 differences between them of over 0.2 eV (0.68 on average) were 29% off, and 100% had the right sign. So ωB97M-V missed our pass mark (tenfold, with differences under 50% off and 85% right in sign). No transition metal's rate was checked, nor the slowing at low pressure."], "members": [{"member": "Ti(N(CH3)2)3Cp", "note": "In ωB97M-V at 300 °C the fastest is Ti(N(CH3)2)3Cp → Ti(CH3NCH2)(N(CH3)2)Cp + HN(CH3)2, which has the rate of its saddle. It's for single molecules, with no oligomer counted. Its own record has doubts.", "ωB97M-V": 0.9, "PBE0-D3(BJ)": 2.1, "r²SCAN-D4": 2.0, "ωB97M(2)": 1.2, "CCSD(T)": 1.0}, {"member": "Zr(N(CH3)2)3Cp", "note": "In ωB97M-V at 300 °C the fastest is Zr(N(CH3)2)3Cp → Zr(CH3NCH2)(N(CH3)2)Cp + HN(CH3)2, which has the rate of its saddle. It's for single molecules, with no oligomer counted.", "ωB97M-V": 0.3, "PBE0-D3(BJ)": 0.6, "r²SCAN-D4": 0.2, "ωB97M(2)": 0.2}, {"member": "Hf(N(CH3)2)3Cp", "note": "In ωB97M-V at 300 °C the fastest is Hf(N(CH3)2)3Cp → Hf(CH3NCH2)(N(CH3)2)Cp + HN(CH3)2, which has only a ceiling. It's for single molecules, with no oligomer counted.", "ωB97M-V": -1.1, "PBE0-D3(BJ)": -0.8, "r²SCAN-D4": -1.2, "ωB97M(2)": -1.3}], "agreement": {"margin": 0.5, "all methods": {"on_each_member's_sign": {"agree": 2, "disagree": 0, "too_close_to_tell": 1}, "on_each_pair's_order": {"agree": 3, "disagree": 0}}, "PBE0-D3(BJ) against ωB97M-V": {"on_each_member's_sign": {"agree": 2, "disagree": 0, "too_close_to_tell": 1}, "on_each_pair's_order": {"agree": 3, "disagree": 0}, "mean_difference": 0.6, "mean_absolute_difference_as_percent_of_the_mean_size": 78.3, "mean_absolute_difference_in_changes_between_members_as_percent_of_their_mean_size": 45.0}, "r²SCAN-D4 against ωB97M-V": {"on_each_member's_sign": {"agree": 2, "disagree": 0, "too_close_to_tell": 1}, "on_each_pair's_order": {"agree": 3, "disagree": 0}, "mean_difference": 0.3, "mean_absolute_difference_as_percent_of_the_mean_size": 56.5, "mean_absolute_difference_in_changes_between_members_as_percent_of_their_mean_size": 60.0}, "ωB97M(2) against ωB97M-V": {"on_each_member's_sign": {"agree": 2, "disagree": 0, "too_close_to_tell": 1}, "on_each_pair's_order": {"agree": 3, "disagree": 0}, "mean_difference": 0.0, "mean_absolute_difference_as_percent_of_the_mean_size": 26.1, "mean_absolute_difference_in_changes_between_members_as_percent_of_their_mean_size": 25.0}}}]}